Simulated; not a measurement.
{"formula": "Tm2Cu(SO4)2(TeO3)2", "space_group": "P-1", "property": "relaxed structure and formation energy", "method": {"name": "r²SCAN", "program": "our DFT code", "known_error": "On compounds of trivalent lanthanides with 4f in the core in our tests, it missed measured volumes by 1.5% and five formation enthalpies by 0.1 eV per atom on average. Its competing phases and elements may have used any of our builds. Put on one zero, their energies agreed within 0.13 meV per atom in nine of ten, but about one magnetic run in fifty ended in another state."}, "notes": ["A learned potential took the relaxation's first steps, and DFT finished it. No distortion of lower symmetry was looked for, except any that an order of spins or orbitals brings, so the crystal may be unstable against one.", "The values with spin–orbit coupling rest on a further run, with no atom moved and the spins started along c. All the others leave it out.", "The hull is built from a list of measured and predicted phases of these elements, in the same method. Most of those were relaxed by a learned potential and then loosely by DFT, which in a few left the potential's cell as it was.", "A label such as O1 counts that element's sites, in the structure's order.", "Our list of phases has no other structure of this formula, so none was compared.", "Tm is calculated as trivalent, with its 4f electrons held in the core, so their moment and levels are left out. Its PAW file is pslibrary's, regenerated with an added f projector that was set by agreement with VASP.", "Its gap is called direct or indirect in the zone of the magnetic cell, which is twice as large as the crystal's primitive cell and folds its bands.", "Its values with spin–orbit coupling are our DFT code's without it, plus the changes that VASP finds in r²SCAN, since our DFT code can't add it with our PAW files that hold 4f electrons in the core.", "r²SCAN can choose the wrong magnetic order, or give one to a crystal that really has none."], "caution": "Some of these results are doubtful; see the notes after them.", "values": {"formation_energy_eV_per_atom": -2.001, "energy_above_hull_meV_per_atom": 0, "band_gap_eV": 1.64, "gap_is_direct": true, "least_direct_gap_eV": 1.64, "density_g_per_cm3": 5.75, "volume_Å3_per_atom": 12.99, "magnetic_order_without_4f_moments": "antiferromagnetic", "kind_of_order_is_decided_in_this_method": true, "net_moment_without_4f_moments_μB_per_formula_unit": 0.0, "formation_energy_with_spin_orbit_eV_per_atom": -1.993, "band_gap_with_spin_orbit_eV": 1.63, "dimensions_of_bonding": 3, "is_polar": false, "nearest_neighbours_Å": {"S–O": 1.46, "Te–O": 1.88, "Cu–O": 1.94, "Tm–O": 2.22}, "neighbours": {"Tm": "8 O at 2.22 to 2.50 Å", "Cu": "6 O (2 at 1.94, 2 at 2.04 and 2 at 2.30 Å) [CuO₆ octahedron, uneven bonds, angles 85 to 95°]", "Te": "3 O (1 at 1.88, 1 at 1.89 and 1 at 1.92 Å) [TeO₃ trigonal pyramid]", "S": "4 O (1 at 1.46, 2 at 1.48 and 1 at 1.50 Å)", "O1": "1 S at 1.46 Å and 1 Cu at 2.30 Å (S–O–Cu 127°)", "O2 and O7": "1 S at 1.48 Å and 1 Tm at 2.26 to 2.38 Å", "O3": "1 S at 1.50 Å and 2 Tm at 2.39 and 2.50 Å", "O4": "1 Te at 1.88 Å and 2 Tm at 2.28 and 2.29 Å", "O5 and O6": "1 Te at 1.89 to 1.92 Å, 1 Cu at 1.94 to 2.04 Å and 1 Tm at 2.22 to 2.44 Å"}, "shortest_distances_of_other_pairs_Å": {"Tm–Cu": 3.35, "Tm–Tm": 3.74}, "lowest_mixture_of_other_formulas": [{"formula": "Tm4(Te4O10)(SO4)4", "space_group": "P-1", "share_of_atoms": 0.905, "formation_energy_eV_per_atom": -2.128}, {"formula": "CuO", "space_group": "C2/c", "share_of_atoms": 0.095, "formation_energy_eV_per_atom": -0.771, "structure_is_from": "the Materials Project"}], "energy_above_that_mixture_meV_per_atom": -2}, "measured": ["Measured at 298 K: a = 5.153 Å, b = 7.798 Å, c = 8.082 Å, α = 62.63°, β = 73.85° and γ = 85.06° (Lin et al., Chemistry of Materials, 2014; COD 4001917). The relaxed volume is 1.4% smaller. In the measured cell, the relaxed fractional coordinates put every atom within 0.06 Å of its measured place.", "Measured: volume 13.17 Å³/atom (298 K, diffraction)."], "structure": {"cell": {"a": 5.127, "b": 7.77, "c": 8.042, "alpha": 62.46, "beta": 74, "gamma": 85.08}, "sites": [["Tm", "2i", 0.0657, 0.251, 0.5212], ["Cu", "1a", 0, 0, 0], ["Te", "2i", 0.4934, 0.7253, 0.1554], ["S", "2i", 0.2586, 0.7471, 0.7483], ["O", "2i", 0.1441, 0.7423, 0.9379], ["O", "2i", 0.1476, 0.585, 0.7354], ["O", "2i", 0.1763, 0.9237, 0.5915], ["O", "2i", 0.2491, 0.5575, 0.3911], ["O", "2i", 0.2513, 0.9273, 0.16], ["O", "2i", 0.2708, 0.1879, 0.7518], ["O", "2i", 0.4433, 0.2607, 0.2898]], "relaxed_in": "r²SCAN", "before_relaxation": {"source": "a measured one from the Crystallography Open Database", "space_group": "P-1", "cell": {"a": 5.153, "b": 7.798, "c": 8.082, "alpha": 62.63, "beta": 73.85, "gamma": 85.06}, "sites": [["Tm", "2i", 0.0719, 0.251, 0.5199], ["Cu", "1a", 0, 0, 0], ["Te", "2i", 0.491, 0.7269, 0.156], ["S", "2i", 0.253, 0.7479, 0.7502], ["O", "2i", 0.1376, 0.7467, 0.9375], ["O", "2i", 0.139, 0.587, 0.7391], ["O", "2i", 0.1773, 0.9242, 0.5918], ["O", "2i", 0.2511, 0.5592, 0.3914], ["O", "2i", 0.2515, 0.9273, 0.1589], ["O", "2i", 0.2718, 0.1893, 0.7532], ["O", "2i", 0.4513, 0.2634, 0.2851]]}}, "notes_on_the_results": {"notes": ["Through its 8 O, Tm shares edges with 2 Tm, 1 Cu, 1 Te and 1 S, and corners with 2 Te and 2 S. Through its 6 O, Cu shares edges with 2 Tm, and corners with 4 Te and 2 S. Through its 3 O, Te shares an edge with 1 Tm, and corners with 2 Tm and 2 Cu. Through its 4 O, S shares an edge with 1 Tm, and corners with 2 Tm and 1 Cu.", "The formation energy is relative to hcp Tm (taken without spin, though weak 5d moments would lower that metal by about 25 meV per atom in r²SCAN with 4f frozen), fcc Cu, trigonal Te, orthorhombic S₈ and O₂ molecules.", "The relaxed crystal is itself among the listed phases, one from the Materials Project, and the Materials Project or the COD lists a sample in its space group.", "Holding 4f in the core leaves false steps in formation energy from one lanthanide to the next. In our tests against measurement, and relative to La₂O₃, the sesquioxides in plain r²SCAN are bound too weakly by 0.4 eV for each Pr, 0.25 for Nd and 0.1 for Sm, and too strongly by up to 0.1 for Tb to Er and 0.2 for Tm. Gd's and Lu's, with 4f in the valence, are 0.15 and 0.2 too weak on that scale. The steps are smaller in alloys. The energy above the hull mostly cancels these steps. r²SCAN binds monovalent Cu in oxides too weakly against divalent Cu and the metal, by about 0.1 eV for each Cu atom in our test against measurement. So it makes Cu₂O unstable against CuO and Cu, though the real one is stable. A frozen 4f shell overstates the lanthanides' contraction. In our r²SCAN tests against measured cells, insulators' volumes were typically 2% too large with Pr or Nd and 1 to 2% too small with Dy to Tm, against 0.5% too large with Y, La or Lu. Tm's empty 4f level may really lie below the conduction band, and narrow the gap.", "In VASP's r²SCAN, the gap with spin–orbit coupling is 1.62 eV, against 1.63 eV without it.", "Without a U, the gap in r²SCAN of a compound with moments on an open d shell can be several times too narrow."]}, "run_times": {"relaxation_and_ground_state": ["The learned potential PET-OMat, first guess at the structure, which DFT may not use (21 atoms): 13 s on 4 vCPUs (AMD EPYC).", "Our DFT code, r²SCAN single point, 17 runs (spin-polarised): from 10 s (21 atoms, 45 k-points, light settings) to 67 s (42 atoms, 96 k-points) on 16 vCPUs (AMD EPYC), summing to 5.9 min.", "Our DFT code, r²SCAN single point (21 atoms, 45 k-points, light settings): 12 s on 4 vCPUs (AMD EPYC).", "Our DFT code, r²SCAN relaxation (21 atoms, 45 k-points, spin-polarised, 7 steps): 28 s on 16 vCPUs (AMD EPYC).", "Our DFT code, r²SCAN single point with band energies, 2 runs (42 atoms, 96 k-points, spin-polarised): 77 s (bands at 45 k-points) and 3.0 min (bands at 97 k-points) on 16 vCPUs (AMD EPYC)."]}}